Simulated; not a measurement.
{"formula": "YAlF6", "space_group": "Fm-3m", "property": "point defect", "of": {"defect": "Zr on Y's site"}, "method": {"name": "HSE06 supercell at one k-point, with the atoms held where r²SCAN left them after a search in PBEsol, and corrected for its size", "program": "VASP 6.6.1, with our DFT code for the band gap and the permittivities, and pydefect 0.10.1 for the correction"}, "notes": ["Charges from +1 to −1 were calculated, in a supercell of 48 atoms whose images lie 9.7 Å apart. There, at one mean-value k-point, away from Γ, VASP relaxed twelve defect structures with PBEsol, and then, with r²SCAN, the best at each charge that the defect held. A relaxation stops, often at its first step in the second functional, once it is predicted to gain under 4 meV more in the first or 8 meV in the second, and that gain is counted. One that runs out of steps may have up to 50 meV left. The size correction (after Kumagai and Oba) uses a static permittivity of 5.1.", "Where Zr has a partly filled d or f shell, its levels are less sure, since its structures and spins come from semilocal functionals, and a hybrid too can misplace such a shell.", "Each charge's spin was chosen at a k-point that splits degenerate levels, and in PBEsol unless another came close there, so a higher one may be the true one. Only the nearest neighbours are listed, so longer bonds may be left out.", "The remaining notes are on the crystal's structure and ground state.", "The gap of a halide in r²SCAN is typically 25 to 35% too narrow, by our tests."], "caution": "Some of these results are doubtful; see the notes after them.", "structure": {"cell": {"a": 7.949}, "sites": [["Y", "4a", 0, 0, 0], ["Al", "4b", 0.5, 0.5, 0.5], ["F", "24e", 0.273, 0, 0]], "relaxed_in": "r²SCAN", "starting_structure": "a calculated one from the Alexandria database"}, "values": {"host_band_gap_eV": 9.56, "stable_charges": [1, 0, -1], "transition_levels": [{"charges": "+1/0", "above_valence_band_eV": 7.22, "below_conduction_band_eV": 2.34}, {"charges": "0/-1", "above_valence_band_eV": 9.34, "below_conduction_band_eV": 0.22}]}, "ground_state": {"method": "r²SCAN", "program": "our DFT code", "energy_above_hull_meV_per_atom": 43, "magnetic_order": "none"}, "notes_on_the_results": {"notes": ["VASP then ran HSE06 on three of the defect's structures and on the perfect cell, with the atoms held. Those are the states that were stable in r²SCAN or might become so, with any other spin that lay lowest in PBEsol but that neither of the two could hold, and the hybrid hasn't tested any other charge. The valence-band top is the perfect cell's highest level, moved by r²SCAN's step from its k-point to the true top, and the gap of 9.6 eV is HSE06's by our DFT code.", "As the Fermi level rises through the gap, the defect's charge goes from +1 to 0, then −1. (+1/0) lies 7.22 eV above the valence-band top and 2.34 eV below the conduction-band bottom. (0/−1) lies 9.34 eV above the valence-band top and 0.22 eV below the conduction-band bottom.", "Counting from the valence-band top, the study from r²SCAN's energies, in the same gap, has (+1/0) at 7.25 eV; (0/−1) at 9.25 eV.", "At a charge of +1, it has 6 F at 2.03 Å, where Y had 6 F at 2.17 Å. At a charge of 0, with one unpaired electron and 95% of the atoms' spin on one Zr, it has 6 F at 2.13 Å, where Y had 6 F at 2.17 Å. At a charge of −1, with two unpaired electrons and 95% of the atoms' spin on one Zr, it has 6 F at 2.23 to 2.25 Å, where Y had 6 F at 2.17 Å.", "In the study in r²SCAN, the last electron at a charge of −1 is bound hardly more deeply, if at all, than one that traps itself in the perfect crystal, which gains 0.46 eV with its self-interaction avoided. So it may belong or pass to the host, and that charge may not be stable. HSE06 often makes so wide a gap too narrow, by a few tenths of an eV or, in the widest, by over 2 eV, so levels may lie further from one edge or both than is given, and one just inside the true gap may be missed."], "on_the_method": {"known_error": "Twenty donors' levels were 0.13 eV from measured ones on average, but the eight deeper than 0.1 eV were 0.3 off and the worst 1.2."}}, "run_times": {"this_property": ["Our DFT code, r²SCAN single point (8 atoms, 4×4×4 k-mesh): 6 s on 4 vCPUs (Intel Xeon).", "Our DFT code, HSE06 single point (8 atoms, 4×4×4 k-mesh): 13 s on 16 vCPUs (Intel Xeon).", "Our DFT code, r²SCAN single point with band energies (8 atoms, 5×5×5 k-mesh, bands at 4 k-points): 6 s on 4 vCPUs (Intel Xeon).", "Our DFT code, r²SCAN DFPT Γ-point phonons, permittivity and Born charges with their ground state (8 atoms, 4×4×4 k-mesh, further k-points of its own for the field's response): 30 s on 4 vCPUs (Intel Xeon).", "pydefect, finite-size charge corrections, 13 runs: 2 to 3 s each on 4 vCPUs (AMD EPYC), summing to 30 s.", "Its runs, timed or not, include those on the perfect crystal, and the semilocal search for the defect's structures."]}}